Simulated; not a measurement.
{"property": "hyperfine couplings of a paramagnetic defect, as ESR and ENDOR would see them", "host": "polar orthorhombic HfO₂", "formula": "HfO2", "defect": "Al on a site of Hf next to F on a site of O", "symbol": "Al_Hf–F_O", "charge": -1, "spin_S": "1/2", "lies_on": "site 1 of O's 2 kinds (3 Hf at a mean 2.10 Å in the crystal)", "method": "Every coupling is calculated by DFT, and not measured, in the plane-wave PAW program VASP 6.6.1 (a patched build), with the tensors as in Szász, Hornos, Marsman and Gali (Phys. Rev. B 88, 075202). Each is under its method's name: the screened hybrid HSE06; DD-PBE0, an unscreened hybrid with a share of 1/ε∞ = 0.212 of exact exchange (with ε∞ from r²SCAN in our DFT code); the meta-GGA r²SCAN; or the GGA PBEsol. With less exact exchange a trapped carrier tends to spread further. The cell has 144 sites, on r²SCAN's lattice from our DFT code, with the Γ point alone, a cutoff of 400 eV and the PAW files Al_GW, F, Hf_sv and O. The starting structure and the spin came from an earlier search over sites, shapes and spins, in r²SCAN and HSE06 in our DFT code. HSE06 relaxed it at that spin, aiming at forces under 0.05 eV/Å. Each method was then made self-consistent at that one structure and spin, from HSE06's orbitals. The contact term includes VASP's perturbative term for the core's polarisation at F and O, which VASP finds with a GGA's potential in every method. It leaves out the frozen core's polarisation at Al and Hf. No quadrupole coupling is given for Hf, as the field gradient there depends too much on the PAW file or on spin–orbit coupling. The calculation is scalar-relativistic, with no spin–orbit coupling, and so has no g shift and no orbital term. It has no vibrations either. Nuclear spins, moments and abundances are from EasySpin's table, after Stone (IAEA INDC(NDS)-0658 and 0650).", "lab_check": "Couplings of a host's own d metal, or of a guest like it, with spin in its d shell are hardly checked, and may be as poor as those of other transition metals. For transition-metal guests' own nuclei, the method missed its check against 28 measured couplings: HSE06's median error in a coupling's size was 39%, with 8 within 30%. DD-PBE0's was 39%, r²SCAN's 51% and PBEsol's 48%. Even the 16 d³ and d⁵ ions of V to Fe, which have little orbital moment, were all too small in size in HSE06, by 30 to 57%. The 5 d⁷ and d⁸ ions of Co, Ni and Cu, whose orbital term is left out, were all too large, by 15 to 216%. For nuclei other than transition-metal guests' own, the method passed its check against 73 measured couplings of 45 centres: HSE06's median error in a coupling's size was 7%, with 65 within 30%. DD-PBE0's was 7%, r²SCAN's 10% and PBEsol's 19%. HSE06's median error in 16 measured quadrupole couplings' sizes was 8%, and 58 of 71 centres had the point group of their source's model. Signs weren't checked, and many of the measured values were read from abstracts or from others' tables. Another 8 measured centres have no finished calculation.", "known_error": "In tests in HSE06 on a few centres, the largest coupling of the atom with the most spin changed by up to 7% in a cell twice as large (5 centres, in SiC, AlN, Si₃N₄ and HfO₂), by up to 3% with a higher cutoff and finer grids (9 centres), and by under 1% when relaxed further (10). In the first two of those tests, weaker couplings changed by up to 11% and 6%. All of those were at the Γ point. For five more centres in smaller cells of InGaZnO₄, In₂O₃ and ZnO, three of them at a mean-value point, the higher cutoff and finer grids changed none by over 4%. In narrower gaps the spin reaches further, and the errors are larger: for Se⁺ in Si, in PBEsol, 512 sites on a mesh changed the nearest Si's coupling by about 20%, and a weaker one by over a factor of two. Each PAW file was tested on a few small radicals or free ions, against all-electron X2C in PySCF in the same functional, with the coupling's operator by our own code. Each isotope below has VASP's error in a for the worst test with s-like spin, and for the worst with pure p or d spin, whose a comes from polarisation alone, where there was such a test. Those errors are percentages of the all-electron HSE06 value, and a positive one lies on the side away from zero. With p or d spin, much of r²SCAN's and PBEsol's difference from HSE06 in a is this error in the core's treatment, so b and the atoms' spins compare the functionals more fairly. The field gradients weren't tested in that way. Quadrupole couplings of B, Zn, Ga, Ge and In may be somewhat off. Searching 61 defects again, with three times the random moves, found a lower state at 7 of their 183 stable charges (4%).", "definitions": "Couplings are for H = S·A·I, with the state's whole spin S, and include the sign of the isotope's magnetic moment. The isotropic part a is the contact term. The axial part b is half of the dipolar principal value of largest size, so an axial tensor has a + 2b along its axis and a − b across it. At g = 2, 28.0 MHz splits a line by 1 mT. Vzz is the electric field gradient's principal value of largest size, and η is |Vxx − Vyy|/|Vzz|. In the methods other than HSE06, b and Vzz are from the principal values whose axes lie nearest to HSE06's. An atom's spin is the net spin, in electrons, of all the space that is nearer to it than to any other atom, so a vacancy's is shared among its neighbours. The parts by angular momentum are those within its PAW sphere, which misses much of a diffuse orbital and can take in some of a neighbour's. Places are in Å from the defect's middle. They and the axes are in the Cartesian frame of the primitive cell below. A small v is a vacancy.", "notes": ["In the search this charge was never the lowest, at any Fermi level in the gap, so it would be seen only out of equilibrium, as after light or irradiation.", "Spin lies in the d shell of Hf. Except in high-spin d⁵ and octahedral d³, the missing orbital term can change its couplings by up to a factor of three, or even their sign.", "A list of an atom's neighbours stops at twelve, so more can lie within its range of lengths.", "The quadrupole coupling of Al may be somewhat too small, through its PAW file.", "In the search for starts this host's cell held electrons even around isovalent Zr, so a weakly held electron may be partly the host's own."], "structure_in_HSE06": {"in_words": "One Al lies 0.36 Å from a 7-fold site of Hf, with 5 O at 1.89 to 2.00 Å and 1 F at 1.94 Å. One F lies 0.45 Å from a 3-fold site of O, with 1 Al at 1.94 Å, 2 Hf at 2.40 to 2.47 Å and 9 O at 2.53 to 3.00 Å. Those two atoms are 1.94 Å apart.", "atoms_as_element_x_y_z_spin": ["Al 0.53 -0.64 0.50 0.00", "F -0.53 0.64 -0.50 0.07", "O 0.81 0.37 2.07 0.02", "O 1.54 -1.93 1.54 0.00", "O 1.98 0.35 -0.36 0.00", "O -1.00 -1.56 1.38 0.00", "O 1.19 -1.89 -0.92 0.00", "Hf -0.05 2.10 -2.34 0.00", "Hf -2.35 2.05 0.39 0.27", "O -3.20 0.39 -0.45 0.01", "O -1.51 -1.80 -1.16 0.00", "O -1.30 3.27 -1.00 0.03", "O -1.80 1.08 -2.97 0.00", "O 0.80 0.40 -3.00 0.00", "Hf -0.11 2.08 2.73 0.22"]}, "spin_on_all_atoms_by_element": {"HSE06": {"Al": 0.0, "F": 0.07, "Hf": 0.62, "O": 0.31}, "DD-PBE0": {"Al": 0.0, "F": 0.07, "Hf": 0.62, "O": 0.32}, "r²SCAN": {"Al": 0.0, "F": 0.06, "Hf": 0.62, "O": 0.31}, "PBEsol": {"Al": 0.0, "F": 0.06, "Hf": 0.62, "O": 0.32}}, "isotopes": {"¹⁹F": {"I": "1/2", "γ/2π_MHz/T": 40.078, "natural_abundance_percent": 100.0, "tests_on_radicals": {"with s-like spin": {"all_electron_a_in_HSE06_MHz": 999, "VASP's_error_percent": {"HSE06": -1, "r²SCAN": 7, "PBEsol": 0}}, "with pure p spin": {"all_electron_a_in_HSE06_MHz": 153, "VASP's_error_percent": {"HSE06": 32, "r²SCAN": 205, "PBEsol": 59}}, "VASP's_error_in_b_in_HSE06_percent": 1}}, "²⁷Al": {"I": "5/2", "γ/2π_MHz/T": 11.103, "Q_barn": 0.1466, "natural_abundance_percent": 100.0, "tests_on_radicals": {"with s-like spin": {"all_electron_a_in_HSE06_MHz": 640, "VASP's_error_percent": {"HSE06": -1, "r²SCAN": -5, "PBEsol": 0}}, "with pure p spin": {"all_electron_a_in_HSE06_MHz": -118, "VASP's_error_percent": {"HSE06": 4, "r²SCAN": 11, "PBEsol": -4}}, "VASP's_error_in_b_in_HSE06_percent": 0}}, "¹⁷⁷Hf": {"I": "7/2", "γ/2π_MHz/T": 1.728, "Q_barn": 3.37, "natural_abundance_percent": 18.6, "tests_on_radicals": {"with pure d spin": "none", "with s-like spin": {"all_electron_a_in_HSE06_MHz": 511, "VASP's_error_percent": {"HSE06": 10, "r²SCAN": 10, "PBEsol": 12}}, "VASP's_error_in_b_in_HSE06_percent": -7}}, "¹⁷O": {"I": "5/2", "γ/2π_MHz/T": -5.774, "Q_barn": -0.0256, "natural_abundance_percent": 0.038, "tests_on_radicals": {"with s-like spin": {"all_electron_a_in_HSE06_MHz": -275, "VASP's_error_percent": {"HSE06": 3, "r²SCAN": 15, "PBEsol": 6}}, "with pure p spin": {"all_electron_a_in_HSE06_MHz": -58.8, "VASP's_error_percent": {"HSE06": 5, "r²SCAN": 69, "PBEsol": 19}}, "VASP's_error_in_b_in_HSE06_percent": 2}}}, "about_the_shells": "No symmetry was imposed on the runs. The approximate point group has those of the crystal's operations that keep the nearby atoms within 0.07 Å (0.2 Å in a flexible network, if its bonds match), and the main spins and their couplings within 15%, in HSE06 or on a mesh if one was run. Spins and tensors are averaged over it, since the supercell and its k-point often have less symmetry than the defect. Where they split like nuclei by more than that, the group found is too low. A shell is the nuclei of one element that lie about as far from the defect's middle and whose principal values match within about 5% of the largest, by symmetry or by chance. Its values are their mean, and its place, neighbours and axis are those of one of them. Only the defect's own atoms, those with the most spin and the most strongly coupled are given, and none that lies nearly as close to the defect's image in the next cell. The values are for one frozen structure, whose spin can be gathered on fewer atoms than ESR finds. A real centre that hops or tunnels between like distortions shows their average, and one on another of the host's sites may differ.", "approximate_point_group": "C1", "shells": [{"nucleus": "¹⁹F", "count": 1, "role": "the defect's own", "place_Å": "-0.53 0.64 -0.50", "from_the_nearest_atom_with_the_most_spin_Å": 2.47, "neighbours": "1 Al at 1.94 Å and 2 Hf at 2.40 to 2.47 Å", "spin_on_each_atom": {"HSE06": 0.067, "DD-PBE0": 0.067, "r²SCAN": 0.063, "PBEsol": 0.059}, "spin_in_its_sphere_in_HSE06": {"s": 0.002, "p": 0.01}, "isotropic_a_MHz": {"HSE06": 248, "DD-PBE0": 248, "r²SCAN": 250, "PBEsol": 235}, "core's_part_of_a_in_HSE06_MHz": -13.5, "axial_b_MHz": {"HSE06": 27.6, "DD-PBE0": 27.5, "r²SCAN": 30.3, "PBEsol": 23.2}, "principal_values_in_HSE06_MHz": [304, 221, 221], "axis_of_b_in_HSE06": "0.14 0.73 0.66"}, {"nucleus": "²⁷Al", "count": 1, "role": "the defect's own", "place_Å": "0.53 -0.64 0.50", "from_the_nearest_atom_with_the_most_spin_Å": 3.94, "neighbours": "5 O at 1.89 to 2.00 Å and 1 F at 1.94 Å", "spin_on_each_atom": {"HSE06": 0.001, "DD-PBE0": 0.001, "r²SCAN": 0.001, "PBEsol": 0.002}, "spin_in_its_sphere_in_HSE06": {"p": 0.001}, "isotropic_a_MHz": {"HSE06": -1.2, "DD-PBE0": -1.16, "r²SCAN": -0.69, "PBEsol": 0.04}, "axial_b_MHz": {"HSE06": -0.34, "DD-PBE0": -0.35, "r²SCAN": -0.33, "PBEsol": -0.37}, "principal_values_in_HSE06_MHz": [-1.89, -0.87, -0.83], "axis_of_b_in_HSE06": "-0.61 -0.40 0.69", "quadrupole_coupling_eQVzz/h_MHz": {"HSE06": 4.4, "DD-PBE0": 4.39, "r²SCAN": 4.21, "PBEsol": 4.24}, "η_in_HSE06": 0.62}, {"nucleus": "¹⁷⁷Hf", "count": 1, "place_Å": "-2.73 4.44 2.82", "from_the_nearest_atom_with_the_most_spin_Å": 3.42, "neighbours": "7 O at 2.05 to 2.23 Å", "spin_on_each_atom": {"HSE06": 0.019, "DD-PBE0": 0.02, "r²SCAN": 0.022, "PBEsol": 0.027}, "spin_in_its_sphere_in_HSE06": {"s": 0.001, "d": 0.018}, "isotropic_a_MHz": {"HSE06": 32.6, "DD-PBE0": 32.9, "r²SCAN": 29.3, "PBEsol": 32.8}, "axial_b_MHz": {"HSE06": -0.9, "DD-PBE0": -0.93, "r²SCAN": -0.88, "PBEsol": -1.09}, "principal_values_in_HSE06_MHz": [33.8, 33.1, 30.8], "axis_of_b_in_HSE06": "0.59 0.38 0.71"}, {"nucleus": "¹⁷⁷Hf", "count": 1, "role": "the one with the most spin in HSE06", "place_Å": "-2.35 2.05 0.39", "neighbours": "6 O at 2.05 to 2.38 Å and 1 F at 2.47 Å", "spin_on_each_atom": {"HSE06": 0.269, "DD-PBE0": 0.264, "r²SCAN": 0.26, "PBEsol": 0.228}, "spin_in_its_sphere_in_HSE06": {"s": 0.002, "p": 0.003, "d": 0.228}, "isotropic_a_MHz": {"HSE06": 15.4, "DD-PBE0": 17.4, "r²SCAN": 11.6}, "axial_b_MHz": {"HSE06": 6.52, "DD-PBE0": 6.71, "r²SCAN": 5.09, "PBEsol": 6.62}, "principal_values_in_HSE06_MHz": [28.4, 10.2, 7.52], "axis_of_b_in_HSE06": "0.98 -0.16 0.15"}, {"nucleus": "¹⁷O", "count": 1, "place_Å": "-1.22 3.61 1.61", "from_the_nearest_atom_with_the_most_spin_Å": 2.27, "neighbours": "4 Hf at 2.10 to 2.27 Å", "spin_on_each_atom": {"HSE06": 0.093, "DD-PBE0": 0.093, "r²SCAN": 0.09, "PBEsol": 0.084}, "spin_in_its_sphere_in_HSE06": {"s": 0.002, "p": 0.025}, "isotropic_a_MHz": {"HSE06": -14.7, "DD-PBE0": -14.3, "r²SCAN": -19.8, "PBEsol": -9.3}, "core's_part_of_a_in_HSE06_MHz": 4.55, "axial_b_MHz": {"HSE06": -6.82, "DD-PBE0": -6.81, "r²SCAN": -6.97, "PBEsol": -6.04}, "principal_values_in_HSE06_MHz": [-28.3, -8.09, -7.66], "axis_of_b_in_HSE06": "-0.44 0.77 0.46", "quadrupole_coupling_eQVzz/h_MHz": {"HSE06": 1.11, "DD-PBE0": 1.1, "r²SCAN": 1.09, "PBEsol": 0.99}, "η_in_HSE06": 0.86}, {"nucleus": "¹⁷⁷Hf", "count": 1, "place_Å": "-0.11 2.08 2.73", "from_the_nearest_atom_with_the_most_spin_Å": 3.24, "neighbours": "7 O at 2.05 to 2.28 Å", "spin_on_each_atom": {"HSE06": 0.216, "DD-PBE0": 0.215, "r²SCAN": 0.212, "PBEsol": 0.195}, "spin_in_its_sphere_in_HSE06": {"s": 0.001, "p": 0.004, "d": 0.17}, "isotropic_a_MHz": {"HSE06": -1.08, "DD-PBE0": 0.25, "r²SCAN": -5.0}, "axial_b_MHz": {"HSE06": 7.94, "DD-PBE0": 8.11, "r²SCAN": 6.94, "PBEsol": 7.83}, "principal_values_in_HSE06_MHz": [14.8, -10.9, -7.11], "axis_of_b_in_HSE06": "0.06 0.20 0.98"}, {"nucleus": "¹⁷⁷Hf", "count": 1, "place_Å": "2.53 4.43 2.80", "from_the_nearest_atom_with_the_most_spin_Å": 5.94, "neighbours": "7 O at 2.04 to 2.27 Å", "spin_on_each_atom": {"HSE06": 0.004, "DD-PBE0": 0.004, "r²SCAN": 0.004, "PBEsol": 0.004}, "spin_in_its_sphere_in_HSE06": {"d": 0.003}, "isotropic_a_MHz": {"HSE06": 13.8, "DD-PBE0": 14.1, "r²SCAN": 13.1, "PBEsol": 14.6}, "axial_b_MHz": {"HSE06": 0.38, "DD-PBE0": 0.39, "r²SCAN": 0.35, "PBEsol": 0.41}, "principal_values_in_HSE06_MHz": [14.6, 13.6, 13.3], "axis_of_b_in_HSE06": "0.50 0.81 0.30"}, {"nucleus": "¹⁷⁷Hf", "count": 1, "place_Å": "0.24 4.34 0.29", "from_the_nearest_atom_with_the_most_spin_Å": 3.46, "neighbours": "7 O at 2.06 to 2.27 Å", "spin_on_each_atom": {"HSE06": 0.06, "DD-PBE0": 0.061, "r²SCAN": 0.06, "PBEsol": 0.071}, "spin_in_its_sphere_in_HSE06": {"p": 0.001, "d": 0.048}, "isotropic_a_MHz": {"HSE06": -9.34, "DD-PBE0": -9.05, "r²SCAN": -14.0, "PBEsol": -6.79}, "axial_b_MHz": {"HSE06": 1.77, "DD-PBE0": 1.87, "r²SCAN": 1.54, "PBEsol": 2.32}, "principal_values_in_HSE06_MHz": [-11.5, -10.7, -5.8], "axis_of_b_in_HSE06": "0.01 0.99 -0.16"}], "agreement_between_methods": {"about": "Each is against HSE06. The overlap is 1 − Σ|s − s′|/Σ(|s| + |s′|) over all atoms, and is 1 where their spins are the same. The counts and the mean are over the shells above that have a principal value of 5 MHz or more in HSE06, and the mean is of the changes' sizes, in the principal value whose axis lies nearest to that of HSE06's largest. DD-PBE0 has nearly HSE06's share of exact exchange in this host, so their agreement is little test.", "DD-PBE0": {"overlap_of_the_atoms'_spins": 0.99, "shells_with_the_same_sign_of_a": "6 of 7", "same_strongest_shell": true, "mean_change_in_the_largest_principal_value_percent": 4}, "r²SCAN": {"overlap_of_the_atoms'_spins": 0.97, "shells_with_the_same_sign_of_a": "7 of 7", "same_strongest_shell": true, "mean_change_in_the_largest_principal_value_percent": 20}, "PBEsol": {"overlap_of_the_atoms'_spins": 0.91, "shells_with_the_same_sign_of_a": "6 of 7", "same_strongest_shell": true, "mean_change_in_the_largest_principal_value_percent": 19}}, "host_crystal": {"space_group": "Pca2_1", "primitive_cell_Å": ["0.0000 5.0301 0.0000", "0.0000 0.0000 5.0588", "5.2461 0.0000 0.0000"], "supercell_matrix": [[-2, 1, -1], [1, -2, -1], [-1, -2, 1]], "nearest_image_Å": 12.4}, "run_times": ["a rough start in PBEsol or PBEsol+U, an HSE06 relaxation, and the couplings in HSE06 and then in the three other methods, in VASP (144 atoms): 5,574 s on 16 vCPUs (AMD EPYC)."]}